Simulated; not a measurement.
{"formula": "SrCaHf2O6", "space_group": "Imm2", "property": "band gap", "method": {"name": "HSE06, without phonons or spin–orbit coupling, but for the values that name the coupling", "program": "dft"}, "notes": ["The change that spin–orbit coupling makes to the gap is from HSE06 made self-consistent with it."], "values": {"band_gap_eV": 5.76, "gap_type": "direct", "valence_top_at": "Γ", "conduction_bottom_at": "Γ", "least_direct_gap_eV": 5.76, "band_gap_with_spin_orbit_eV": 5.71, "least_direct_gap_with_spin_orbit_eV": 5.71}, "structure": {"cell": {"a": 5.761, "b": 8.043, "c": 5.729}, "sites": [["Sr", "2a", 0, 0, 0], ["Ca", "2b", 0, 0.5, 0.0335], ["Hf", "4d", 0, 0.2501, 0.5109], ["O", "2a", 0, 0, 0.4262], ["O", "2b", 0, 0.5, 0.618], ["O", "8e", 0.2414, 0.303, 0.2502]], "relaxed_in": "r²SCAN", "starting_structure": "a calculated one, made by putting other elements into a structure from the Materials Project or the Crystallography Open Database and relaxing it with the learned potential PET-OMat"}, "ground_state": {"method": "r²SCAN", "program": "dft", "energy_above_hull_meV_per_atom": 20, "band_gap_eV": 4.7, "band_gap_with_spin_orbit_eV": 4.65, "magnetic_order": "none"}, "notes_on_the_results": {"on_the_method": {"known_error": "In our tests on crystals other than halides to which it gave 4 to 6 eV, HSE06 missed 14 measured band gaps by 0.4 eV on average, nearly always too narrow, and 28 edges of absorption by as much, either way."}}, "run_times": {"this_property": ["HSE06 single point with band energies (10 atoms, 48 k-points, bands at 4 k-points): 16 s on 16 vCPUs (AMD EPYC).", "HSE06 single point (10 atoms, 3×3×3 k-mesh): 5 s on 16 vCPUs (AMD EPYC).", "HSE06+SOC single point (10 atoms, 3×3×3 k-mesh): 40 s on 16 vCPUs (AMD EPYC).", "Together these used 16 vCPU-minutes."]}}